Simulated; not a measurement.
{"formula": "Be2Ge2AsP3", "space_group": "C2", "property": "surface energy and band edges", "of": {"face": "(1 1 -1)", "terminations": ["BeP, with GeP at 0.14 Å beneath it as cut", "P, with BeGe at 0.10 Å beneath it as cut"]}, "method": {"name": "r²SCAN on a slab, with HSE06 for the band edges that are marked so", "program": "dft", "known_error": "In our tests on ten faces, ionisation energies were on average 0.4 eV off in HSE06 and 0.8 in r²SCAN, and up to 1.1 and 1.7 too low (MgO), and seven faces' affinities 0.3 and 0.4 eV off on average, and up to 0.9 and 1.2; the surface energy is untested."}, "notes": ["The band edges are the crystal's own, and leave out the face's states in the gap, which either side may hold.", "The cut breaks 5.1 Be–P (2.17 to 2.18 Å), 2.6 Ge–As (2.41 Å) and 2.6 Ge–P (2.34 Å) bonds per nm², for the two new faces together.", "The slab's two sides differ, so its energy and stress are their means, and any pair of numbers is in the order of the terminations.", "The slab is bare and stoichiometric. A learned potential (PET-OMat) chose its cut and starting positions, from which r²SCAN relaxed it, with its middle held. A reconstruction may have been missed."], "values": {"mean_surface_energy_J_per_m2": 1.07, "ionisation_energy_eV": [5.39, 5.48], "electron_affinity_eV": [4.36, 4.45], "ionisation_energy_hse06_eV": [5.61, 5.71], "electron_affinity_hse06_eV": [4.13, 4.23], "empty_surface_states_below_conduction_bottom_eV": 0.52, "mean_tensile_surface_stress_averaged_over_directions_N_per_m": 0.6, "outer_atoms_move_out_from_slab_middle_A": [{"P": 0.04, "Be": -0.43}, {"P": 0.06}]}, "structure": {"cell": {"a": 11.739, "b": 5.235, "c": 5.241, "beta": 116.47}, "sites": [["Be", "4c", 0.1283, 0, 0.87], ["Ge", "4c", 0.1265, 0.513, 0.3815], ["As", "2a", 0, 0.2265, 0], ["P", "2b", 0, 0.7838, 0.5], ["P", "4c", 0.2499, 0.2571, 0.7739]], "relaxed_in": "r²SCAN", "starting_structure": "a calculated one from the Open Quantum Materials Database", "slab": {"atoms": 40, "thickness_A": 18.5, "surface_cell": {"a": 6.43, "b": 6.43, "gamma": 109.6}}}, "ground_state": {"method": "r²SCAN", "program": "dft", "energy_above_hull_meV_per_atom": 4, "magnetic_order": "none"}, "notes_on_the_results": {"notes": ["Another cut of this face gives 1.06 J/m², as the mean of its two sides.", "The remaining notes are on the crystal's structure and ground state.", "At its size, the gap in r²SCAN is typically 20 to 40% too narrow, by our tests, and can be under half the real one."]}, "run_times": {"this_property": ["The learned potential PET-OMat, first guess at the structure, which DFT may not use (8 atoms): 12 s on 4 vCPUs (Intel Xeon).", "The learned potential PET-OMat, screening and relaxations of candidate slabs, 3 runs (at most 128 atoms): from 69 s (1 face) to 5.0 min (15 faces) on 16 vCPUs (AMD EPYC), summing to 7.4 min.", "r²SCAN single point, 36 runs: from 9 s (16 atoms, 126 k-points) to 3.3 min (80 atoms, 54 k-points, cell with vacuum) on 16 vCPUs (AMD EPYC), summing to 26 min.", "r²SCAN single point, 10 runs: from 9 s (8 atoms, 96 k-points) to 77 s (24 atoms, 25 k-points, cell with vacuum) on 4 vCPUs, summing to 4.1 min.", "r²SCAN relaxation in a fixed cell, 14 runs (cell with vacuum): from 15 s (24 atoms, 9 k-points, 5 steps) to 88 s (80 atoms, 10 k-points, 6 steps) on 16 vCPUs, summing to 10 min.", "r²SCAN relaxation in a fixed cell (48 atoms, 8 k-points, cell with vacuum, 7 steps): 5 s on one H100 GPU.", "r²SCAN single point with band energies, 6 runs (cell with vacuum): from 48 s (40 atoms, 25 k-points, bands at 20 k-points) to 2.1 min (80 atoms, 18 k-points, bands at 18 k-points) on 16 vCPUs (AMD EPYC), summing to 9.2 min.", "r²SCAN single point with band energies, 2 runs (8 atoms, bands at 1 k-point): 7 s (48 k-points) and 9 s (5×5×5 k-mesh) on 4 vCPUs (AMD EPYC).", "HSE06 single point with band energies (8 atoms, 5×5×5 k-mesh, bands at 3 k-points): 25 s on 16 vCPUs (Intel Xeon).", "HSE06 single point, 7 runs (cell with vacuum): from 3.3 min (24 atoms, 9 k-points) to 49 min (48 atoms, 8 k-points) on 16 vCPUs (AMD EPYC), summing to 2.4 h.", "Together these used 53 vCPU-hours and 5 s of an H100.", "These runs were for 8 cuts of its faces together."]}}